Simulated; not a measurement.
{"formula": "BaGaSn", "space_group": "P6_3/mmc", "property": "Bader charges", "method": {"name": "r²SCAN, with Bader's analysis of the density", "program": "our DFT code", "known_error": "In our tests on over 100 crystals, our DFT code's and VASP's mean charges of an element differed by 0.01 e in the median, and by about 0.3 e at most, in perchlorates, where our DFT code's match a calculation with all the electrons."}, "notes": ["A Bader charge is not an oxidation state: in a salt it's usually smaller, and in an alloy it also counts how the atoms share the space.", "Our own script averages the atoms' charges, and gives any maximum of the density on a bond between two like atoms of a non-metal or metalloid to those atoms.", "Electrons between the atoms, as in an electride, count as an atom's unless the density has a maximum there.", "The values leave out spin–orbit coupling."], "caution": "The crystal's structure or ground state is in some doubt; see the notes after the results.", "structure": {"cell": {"a": 4.619, "c": 20.735}, "sites": [["Ba", "2a", 0, 0, 0], ["Ba", "2b", 0, 0, 0.25], ["Ga", "4f", "1/3", "2/3", 0.1475], ["Sn", "4f", "1/3", "2/3", 0.6161]], "relaxed_in": "r²SCAN", "starting_structure": "a calculated one from the Alexandria database"}, "values": {"mean_charges_e": {"Ba": 1.22, "Ga": -0.44, "Sn": -0.78}, "mean_basin_volumes_Å3": {"Ba": 29.9, "Ga": 27.2, "Sn": 38.6}}, "ground_state": {"method": "r²SCAN", "program": "our DFT code", "energy_above_hull_meV_per_atom": 0, "magnetic_order": "none"}, "notes_on_the_results": {"notes": ["The remaining notes are on the crystal's structure and ground state.", "Learned potentials relaxed some other structures of this formula and put them higher, and DFT didn't calculate them, so one may still be lower."]}, "run_times": {"this_property": ["Our DFT code, r²SCAN single point with Bader charges (12 atoms, 363 k-points): 30 s on 4 vCPUs (AMD EPYC)."]}}